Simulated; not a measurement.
{"formula": "CeMnIrSi2", "space_group": "I-4m2", "property": "electric field gradients and quadrupole couplings", "method": {"name": "r²SCAN", "program": "dft", "known_error": "In our tests on 74 crystals, none a known magnet or with a U, 83 quadrupole couplings lay typically 10% from the measured ones, but small ones can be far off, and in four salts with nearly degenerate d orbitals Fe's Mössbauer splittings were mostly 1.6 to 3 times too large."}, "notes": ["Spin–orbit coupling is left out, which can move the gradients at and beside Ce and Ir. In our tests it moved some heavy elements' by next to nothing, and Bi's in Bi₂Se₃ by over half.", "The gradients are those of the magnetic state, whose order, uneven filling of the orbitals or slight distortion can give a site a gradient or an asymmetry that the structure's symmetry forbids.", "The remaining notes are on the crystal's structure and ground state.", "r²SCAN leaves the 4f electron of trivalent Ce at the Fermi level, which can make an insulator a metal. A partly filled 4f shell has several states in r²SCAN, and a calculation can end in one that is up to 0.1 eV per atom above the lowest.", "r²SCAN can give a metal moments that are too large, or that the real one lacks, and can choose the wrong order."], "caution": "Some of these results are doubtful; see the notes after them.", "values": {"sites": null}, "structure": {"cell": {"a": 4.043, "c": 10.429}, "sites": [["Ce", "2a", 0, 0, 0], ["Mn", "2c", 0, 0.5, 0.25], ["Ir", "2d", 0, 0.5, 0.75], ["Si", "4e", 0, 0, 0.382]], "relaxed_in": "r²SCAN", "starting_structure": "a calculated one from the Alexandria database"}, "ground_state": {"method": "r²SCAN", "program": "dft", "energy_above_hull_meV_per_atom": 0, "magnetic_order": "antiferromagnetic"}, "notes_on_the_results": {"notes": ["The gradients are for atoms at rest. Vzz is the tensor's principal value of largest size, in 10²¹ V/m², and η its asymmetry. C_Q is the size of eQVzz/h, for ¹⁹¹Ir, which has spin 3/2 and Q = +816 mb (Stone, IAEA, INDC(NDS)-0833, 2021). None is given as a value, since a gradient at Ir didn't settle.", "The gradient at Ir didn't settle, since its Vzz of about −2.69 changes by 1.48 on a coarser mesh of k-points.", "Vzz at other sites: Ce −3.65, Mn −0.93 (with η = 0.96, so of unsure sign), Si +1.97 to +2.04 (with η = 0.82, so of unsure sign). Vzz at Ce is unsure, since the f shell may be partly filled, and this calculation can't be relied on for which of its orbitals are filled. Vzz at Mn is unsure, since it changes much with the k-points.", "At another element's site that isn't called unsure, a coarser mesh of k-points may change the gradient by up to a quarter, or by 0.04 × 10²¹ V/m² where it is small.", "The remaining notes are on the crystal's structure and ground state.", "In its magnetic order, a distortion strains the crystal by up to 0.2%, which is averaged out in the structure that is given."]}, "run_times": {"this_property": ["r²SCAN single point with electric field gradients, 2 runs (10 atoms, spin-polarised, 800 eV cutoff): 11 min (1,152 k-points) and 25 min (2,304 k-points) on 16 vCPUs (Intel Xeon)."]}}